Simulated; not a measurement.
{"formula": "HfV4B2", "space_group": "Cmmm", "property": "plasma frequency and Fermi velocity", "method": {"name": "r²SCAN", "program": "The DFT code and BoltzTraP2 26.3.1", "known_error": "In our tests on 28 metals, its plasma frequencies missed the measured ones by 13% in the median and were mostly too high, most of all in the magnets Fe and FeSn, at 1.7 and 2.6 times the measured."}, "notes": ["BoltzTraP2 interpolated the bands from 1050 irreducible k-points. The sums over the Fermi surface are at 300 K, without spin–orbit coupling. The plasma frequency is Drude's, unscreened. All electrons are taken to have one mean free path λ, which isn't calculated. Correlations that make electrons heavier are left out.", "These are the figures of the magnetic order that is given, and can change much with that order."], "caution": "The crystal's structure or ground state is in some doubt; see the notes after the results.", "structure": {"cell": {"a": 3.407, "b": 14.444, "c": 3.408}, "sites": [["Hf", "2a", 0, 0, 0], ["V", "4i", 0, 0.3294, 0], ["V", "4j", 0, 0.1702, 0.5], ["B", "4j", 0, 0.4389, 0.5]], "relaxed_in": "r²SCAN", "starting_structure": "a calculated one from the Alexandria database"}, "values": {"plasma_frequency_eV": 4.39, "rms_fermi_velocity_1e5_m_per_s": 4.22, "resistivity_times_mean_free_path_1e-16_ohm_m2": 11.4, "lowest_plasma_frequency_eV": 3.66, "highest_plasma_frequency_eV": 4.75, "resistivity_times_mean_free_path_along_best_axis_1e-16_ohm_m2": 10.1, "resistivity_times_mean_free_path_along_worst_axis_1e-16_ohm_m2": 15.5, "spin_polarisation_of_current_percent": 0}, "ground_state": {"method": "r²SCAN", "program": "dft", "energy_above_hull_meV_per_atom": 81, "magnetic_order": "ferrimagnetic", "kind_of_order_is_decided_in_this_method": false}, "notes_on_the_results": {"notes": ["The plasma frequency is 4.75 eV along c, 4.68 along a and 3.66 along b, with a root mean square of 4.39.", "The resistivity times λ is 10.1 × 10⁻¹⁶ Ω m² along c, 10.2 along a and 15.5 along b, with a harmonic mean of 11.4.", "The mean plasma frequency is 3.11 eV for the spin of the positive moments and 3.10 eV for the spin of the negative moments, which add in squares. In these sums the two spins have 0.24 and 0.25 states per eV and atom, with root-mean-square velocities of 4.25 and 4.19 × 10⁵ m/s. With one relaxation time, the current's spin polarisation is 0%.", "The remaining notes are on the crystal's structure and ground state.", "The magnetic order is undecided, since the lowest states are too close to rank with confidence. DFT often gives a metal weak moments that the real one lacks, so this one's may not be real."]}, "run_times": {"this_property": ["r²SCAN single point with band energies, 5 runs (7 atoms, 1,024 k-points, spin-polarised): from 44 s (bands at 412 k-points) to 63 s (bands at 320 k-points) on 16 vCPUs (AMD EPYC), summing to 4.5 min.", "BoltzTraP2, band interpolation and Boltzmann transport, 3 runs (7 atoms, 15 bands): from 9 s (412 irreducible k-points) to 14 s (1,050 irreducible k-points) on 4 vCPUs (AMD EPYC), summing to 36 s.", "Together these used 74 vCPU-minutes."]}}